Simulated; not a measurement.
{"formula": "La5Al2Sb", "space_group": "I4/mcm", "property": "plasma frequency and Fermi velocity", "method": {"name": "r²SCAN", "program": "The DFT code and BoltzTraP2 26.3.1", "known_error": "In our tests on 28 metals, its plasma frequencies missed the measured ones by 13% in the median and were mostly too high, most of all in the magnets Fe and FeSn, at 1.7 and 2.6 times the measured."}, "notes": ["BoltzTraP2 interpolated the bands from 2041 irreducible k-points. The sums over the Fermi surface are at 300 K, without spin–orbit coupling. The plasma frequency is Drude's, unscreened. All electrons are taken to have one mean free path λ, which isn't calculated. Correlations that make electrons heavier are left out.", "These are the figures of the magnetic order that is given, and can change much with that order.", "The remaining notes are on the crystal's structure and ground state.", "r²SCAN can give a metal moments that are too large, or that the real one lacks, and can choose the wrong order."], "values": {"plasma_frequency_eV": 1.81, "rms_fermi_velocity_1e5_m_per_s": 2.16, "resistivity_times_mean_free_path_1e-16_ohm_m2": 35.7, "lowest_plasma_frequency_eV": 1.67, "highest_plasma_frequency_eV": 1.88, "resistivity_times_mean_free_path_along_best_axis_1e-16_ohm_m2": 32.5, "resistivity_times_mean_free_path_along_worst_axis_1e-16_ohm_m2": 44.4, "spin_polarisation_of_current_percent": 2}, "structure": {"cell": {"a": 8.464, "c": 14.126}, "sites": [["La", "4c", 0, 0, 0], ["La", "16l", 0.1726, 0.6726, 0.1485], ["Al", "8h", 0.384, 0.884, 0], ["Sb", "4a", 0, 0, 0.25]], "relaxed_in": "r²SCAN", "starting_structure": "a calculated one from the Alexandria database"}, "ground_state": {"method": "r²SCAN", "program": "dft", "energy_above_hull_meV_per_atom": 27, "magnetic_order": "ferromagnetic"}, "notes_on_the_results": {"notes": ["The plasma frequency is 1.88 eV in the ab plane and 1.67 along c, with a root mean square of 1.81.", "The resistivity times λ is 32.5 × 10⁻¹⁶ Ω m² in the ab plane and 44.4 along c, with a harmonic mean of 35.7.", "The mean plasma frequency is 1.30 eV for the majority spin and 1.27 eV for the minority spin, which add in squares. In these sums the two spins have 0.61 and 0.24 states per eV and atom, with root-mean-square velocities of 1.82 and 2.83 × 10⁵ m/s. With one relaxation time, the current's spin polarisation is 2%, in favour of the majority spin."]}, "run_times": {"this_property": ["r²SCAN single point with band energies, 14 runs (16 atoms, 200 k-points, spin-polarised): from 60 s (bands at 50 k-points) to 3.6 min (bands at 681 k-points) on 16 vCPUs, summing to 30 min.", "BoltzTraP2, band interpolation and Boltzmann transport, 6 runs (16 atoms): from 6 s (22 bands, 22 irreducible k-points) to 55 s (24 bands, 2,041 irreducible k-points) on 4 vCPUs (AMD EPYC), summing to 97 s.", "Together these used 8.1 vCPU-hours."]}}